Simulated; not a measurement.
{"material": "amorphous SiO₂/largely crystalline HfO₂ with an oxide layer of 50% La and 50% Mo", "family": "dipole layers between amorphous silica and largely crystalline hafnia", "design": {"dopant": "La", "codopant": "Mo", "share": 50}, "added_cations_1e14_per_cm2": {"La": 3.63, "Mo": 3.63}, "method": "Learned potentials made this structure. NEP89 quenched the two films, and PET-MAD relaxed them, and then, with every mass set to 25 u, melted the middle of the stack at 5000 K, held it at 3200 K for 4.5 ps, cooled it to 1400 K in 9 ps and then to 100 K, and relaxed it. r²SCAN at 500 eV (PAW, Γ point, dipole correction) then relaxed it for up to 12 steps, towards 0.12 eV/Å. Atoms tagged 0 stayed where the potentials put them, and those tagged 2 moved as one body. The undoped stacks' and crystalline oxides' values were calculated beforehand in the DFT code, with the same PAW files. A threshold shift is the vacuum step of a blank, which is the same stack with a layer of HfO₂, less this stack's.", "check_against_measurements": "This method missed its check: for six elements, differences between mean shifts were 0.32 V off, where 0.25 was allowed and predicting no change gives 0.44. That supports a large change's direction, and not its size. The other quantities are unchecked. No measured shift was compared for Mo.", "limits": "There is no silicon channel, gate metal or fixed charge, and the layer was put at the interface by hand. The potentials have no explicit long-range electrostatics. PET-MAD's energies favour large dipoles more than r²SCAN's do, so it probably exaggerates differences between layers. The slab's free faces can set its gap. The melt's height is fixed by an assumed volume for each oxide, which the added thickness mostly repeats.", "note": "This is one small glass. Its step scatters from glass to glass by 0.6 to 1.2 V, depending on the layer, so only the mean of many is a prediction. A state's shares are as the DFT code divides it among the atoms, and another division would give other shares.", "zero_of_the_shifts": "The blank only adds HfO₂ to HfO₂, which should shift nothing, yet its vacuum step lies 0.26 ± 0.05 V from that of the stack with no layer, for an unknown cause. So the zero of these shifts is unsure by about that much, and those from the blank were mostly more negative than the measured ones.", "threshold_shift_of_all_cells_V": {"mean": -0.446, "standard_error": 0.066, "cells": 127, "mean_from_the_stack_with_no_layer": -0.179}, "r2SCAN": {"vacuum_step_hafnia_less_silica_eV": -0.818, "slab_gap_eV": 1.848, "highest_filled_state_shares": {"Si": 0.0, "O": 0.95, "Hf": 0.05, "La": 0.0, "Mo": 0.0}, "lowest_empty_state_shares": {"Si": 0.0, "O": 0.36, "Hf": 0.02, "La": 0.03, "Mo": 0.59}, "threshold_shift_V": -1.099, "largest_force_left_eV_per_angstrom": 0.495, "dopants": {"La": {"effective_coordination_number": 5.97, "oxygen_bond_angstrom": 2.454, "share_of_its_oxygens_on_Si": 0.35, "share_of_its_oxygens_on_Hf": 0.39}, "Mo": {"effective_coordination_number": 4.24, "oxygen_bond_angstrom": 1.805, "share_of_its_oxygens_on_Si": 0.06, "share_of_its_oxygens_on_Hf": 0.5}}, "Si_O_Si_bridges": 45, "oxygens_on_one_Si": 6, "O_O_bonds": 0}, "structure_from_the_learned_potentials": {"cell_angstrom": [10.5, 10.5, 30.0], "elements": "Si Si O O Si O Si O O O O O Si O O O Si O O O O Si O O Si O O O O O Si O O O O O O Si O O Si O O O Si O O O O O O Si O Si O O O Si O Si Si O Si Si Si Si Si O Si O Si O O O O Hf O Hf O O Hf O O Hf Hf Hf O Hf Hf O Hf O O O O O O O O Hf Hf O O O Hf Hf O Hf O O O O O Hf O O Hf Hf O O O Hf O O O O O Hf O O O Hf Hf O O O O Hf Hf Hf O O O O O O La Mo La O O O La O O Mo O Mo O O La O O O O O O O O Mo", "tags": "11101100101010010100111100111001100011101110011100100000011110100000011022212222111112112111122221212221221222112112221111211121112221221121212111111111111111111111111111", "positions_angstrom": [[0.509, 7.935, 10.437], [10.293, 4.942, 11.11], [9.514, 7.84, 9.787], [8.092, 8.083, 7.651], [0.153, 2.584, 8.97], [6.619, 9.625, 10.433], [3.524, 4.917, 7.676], [3.116, 3.634, 6.732], [1.78, 8.276, 9.448], [4.098, 6.416, 5.185], [4.31, 2.888, 11.384], [0.769, 2.7, 5.755], [0.815, 0.367, 10.981], [2.774, 8.664, 6.154], [2.64, 6.227, 7.317], [7.673, 1.426, 9.568], [5.498, 5.743, 5.817], [0.169, 3.895, 9.942], [1.29, 6.825, 5.229], [4.812, 10.078, 5.749], [4.284, 8.519, 10.061], [4.82, 3.502, 9.956], [0.607, 6.357, 10.969], [3.635, 6.712, 16.177], [6.309, 0.128, 5.943], [5.06, 5.32, 7.323], [8.599, 5.109, 11.146], [3.812, 8.759, 14.354], [3.665, 4.413, 9.24], [6.863, 2.955, 7.386], [2.055, 2.389, 6.712], [5.178, 2.173, 9.098], [4.232, 0.308, 12.493], [10.346, 6.828, 7.57], [1.585, 2.335, 8.27], [8.13, 5.674, 8.664], [0.802, 1.4, 12.261], [7.448, 0.468, 10.871], [6.487, 1.395, 11.86], [6.619, 6.899, 5.761], [0.222, 2.61, 13.192], [10.465, 1.2, 9.829], [6.558, 6.93, 10.478], [3.594, 10.123, 8.184], [2.75, 7.057, 5.924], [1.358, 7.475, 13.547], [6.207, 4.367, 10.181], [5.139, 2.34, 13.828], [6.418, 1.572, 5.184], [9.166, 7.465, 5.329], [2.35, 0.117, 10.412], [3.431, 10.082, 6.577], [10.021, 4.987, 5.818], [7.791, 7.989, 6.043], [2.642, 0.963, 6.214], [6.151, 4.342, 5.209], [6.517, 0.387, 7.528], [4.783, 9.559, 13.38], [0.414, 9.298, 11.356], [3.003, 9.393, 9.532], [4.982, 1.758, 12.352], [9.66, 3.036, 7.739], [7.337, 5.524, 10.112], [9.029, 7.041, 8.49], [10.364, 6.546, 5.959], [6.956, 3.012, 5.753], [6.589, 1.735, 8.413], [8.534, 3.008, 5.356], [9.867, 3.431, 6.164], [0.215, 4.166, 12.509], [5.729, 8.325, 10.779], [7.341, 9.453, 5.49], [5.976, 7.396, 24.81], [8.368, 9.145, 22.803], [3.168, 0.396, 24.758], [0.053, 3.945, 19.268], [5.647, 2.146, 22.999], [9.785, 0.392, 23.288], [5.975, 0.397, 24.811], [3.119, 9.147, 22.801], [0.32, 7.309, 19.532], [2.079, 0.124, 20.228], [4.072, 3.867, 21.056], [3.036, 1.935, 20.648], [1.702, 2.352, 16.446], [7.12, 9.145, 24.388], [9.567, 0.292, 21.116], [8.302, 5.697, 20.757], [4.534, 7.396, 23.284], [0.259, 9.198, 18.839], [0.175, 0.657, 19.584], [5.918, 4.671, 14.579], [8.685, 0.133, 11.782], [5.647, 5.645, 22.998], [3.118, 2.147, 22.801], [0.726, 0.393, 24.814], [3.118, 5.649, 22.801], [0.903, 0.75, 17.347], [8.416, 3.897, 24.762], [5.705, 7.056, 19.486], [1.872, 5.643, 24.389], [5.975, 3.897, 24.812], [0.396, 9.145, 23.0], [3.185, 8.721, 18.242], [7.121, 5.645, 24.389], [1.871, 2.144, 24.388], [9.492, 4.1, 21.07], [7.12, 2.145, 24.389], [0.726, 3.894, 24.816], [3.167, 3.896, 24.757], [5.402, 4.108, 17.119], [1.266, 8.72, 16.054], [8.368, 2.147, 22.804], [10.022, 9.735, 16.886], [1.034, 3.77, 17.484], [3.168, 7.396, 24.76], [9.784, 7.394, 23.289], [4.535, 3.897, 23.284], [2.063, 7.676, 20.48], [7.317, 7.558, 20.499], [9.737, 7.222, 21.159], [3.028, 5.779, 20.72], [0.396, 5.644, 23.002], [9.323, 5.719, 18.894], [6.551, 2.246, 18.982], [8.402, 4.564, 16.594], [0.395, 2.144, 23.004], [5.206, 3.726, 19.139], [1.385, 6.632, 17.8], [8.472, 10.376, 18.485], [0.728, 7.394, 24.813], [1.872, 9.143, 24.388], [9.784, 3.894, 23.289], [1.262, 5.339, 20.051], [8.417, 7.396, 24.763], [8.417, 0.394, 24.761], [9.494, 2.294, 18.728], [3.509, 9.195, 20.472], [4.535, 0.397, 23.286], [7.959, 1.643, 17.727], [5.646, 9.147, 22.998], [6.546, 5.082, 20.027], [8.368, 5.648, 22.804], [1.141, 2.454, 20.17], [4.444, 0.432, 21.174], [9.202, 6.852, 13.044], [7.356, 9.89, 20.673], [10.324, 7.486, 14.254], [8.486, 4.751, 14.068], [9.312, 7.77, 17.332], [7.659, 6.806, 15.311], [1.016, 2.609, 14.598], [8.092, 0.421, 13.999], [6.716, 6.671, 17.718], [4.173, 5.693, 19.077], [5.336, 3.213, 15.557], [8.986, 0.794, 16.138], [8.29, 6.323, 16.94], [6.134, 9.792, 14.238], [9.134, 2.55, 13.549], [5.332, 7.11, 14.738], [5.345, 8.284, 12.374], [4.439, 7.315, 21.17], [3.69, 2.445, 18.884], [3.654, 2.62, 15.926], [10.169, 6.077, 15.378], [9.594, 9.108, 14.852], [6.692, 2.112, 15.96], [5.344, 9.034, 19.503], [2.441, 7.746, 16.992]]}, "structure_after_r2SCAN": {"cell_angstrom": [10.5, 10.5, 30.0], "elements": "Si Si O O Si O Si O O O O O Si O O O Si O O O O Si O O Si O O O O O Si O O O O O O Si O O Si O O O Si O O O O O O Si O Si O O O Si O Si Si O Si Si Si Si Si O Si O Si O O O O Hf O Hf O O Hf O O Hf Hf Hf O Hf Hf O Hf O O O O O O O O Hf Hf O O O Hf Hf O Hf O O O O O Hf O O Hf Hf O O O Hf O O O O O Hf O O O Hf Hf O O O O Hf Hf Hf O O O O O O La Mo La O O O La O O Mo O Mo O O La O O O O O O O O Mo", "tags": "11101100101010010100111100111001100011101110011100100000011110100000011022212222111112112111122221212221221222112112221111211121112221221121212111111111111111111111111111", "positions_angstrom": [[0.52, 8.034, 10.396], [10.368, 5.056, 11.02], [9.523, 7.878, 9.759], [8.092, 8.083, 7.651], [0.167, 2.644, 8.963], [6.735, 9.603, 10.484], [3.524, 4.917, 7.676], [3.116, 3.634, 6.732], [1.806, 8.372, 9.43], [4.098, 6.416, 5.185], [4.346, 2.967, 11.438], [0.769, 2.7, 5.755], [0.862, 0.473, 10.986], [2.774, 8.664, 6.154], [2.64, 6.227, 7.317], [7.69, 1.419, 9.55], [5.498, 5.743, 5.817], [0.195, 4.006, 9.846], [1.29, 6.825, 5.229], [4.812, 10.078, 5.749], [4.323, 8.618, 10.14], [4.85, 3.537, 9.986], [0.692, 6.453, 10.874], [3.825, 6.646, 15.851], [6.309, 0.128, 5.943], [5.06, 5.32, 7.323], [8.684, 5.24, 11.142], [3.965, 8.958, 14.652], [3.684, 4.422, 9.242], [6.863, 2.955, 7.386], [2.055, 2.389, 6.712], [5.201, 2.199, 9.129], [4.274, 0.549, 12.865], [10.346, 6.828, 7.57], [1.585, 2.335, 8.27], [8.13, 5.674, 8.664], [0.897, 1.515, 12.262], [7.485, 0.497, 10.886], [6.442, 1.37, 11.806], [6.619, 6.899, 5.761], [0.402, 2.799, 13.137], [10.487, 1.302, 9.864], [6.547, 6.966, 10.586], [3.594, 10.123, 8.184], [2.75, 7.057, 5.924], [1.657, 8.087, 13.16], [6.242, 4.406, 10.193], [5.562, 2.656, 13.779], [6.418, 1.572, 5.184], [9.166, 7.465, 5.329], [2.409, 0.191, 10.455], [3.431, 10.082, 6.577], [10.021, 4.987, 5.818], [7.791, 7.989, 6.043], [2.642, 0.963, 6.214], [6.151, 4.342, 5.209], [6.517, 0.387, 7.528], [4.88, 9.715, 13.58], [0.368, 9.425, 11.261], [3.039, 9.457, 9.571], [5.08, 1.917, 12.456], [9.66, 3.036, 7.739], [7.356, 5.581, 10.152], [9.029, 7.041, 8.49], [10.364, 6.546, 5.959], [6.956, 3.012, 5.753], [6.589, 1.735, 8.413], [8.534, 3.008, 5.356], [9.867, 3.431, 6.164], [0.399, 4.318, 12.387], [5.75, 8.397, 10.893], [7.341, 9.453, 5.49], [6.372, 7.947, 24.683], [8.764, 9.696, 22.676], [3.564, 0.946, 24.631], [0.459, 4.441, 19.143], [6.043, 2.696, 22.872], [10.181, 0.942, 23.161], [6.371, 0.947, 24.683], [3.515, 9.697, 22.674], [0.772, 7.838, 19.3], [2.516, 0.642, 20.003], [4.485, 4.404, 20.938], [3.431, 2.476, 20.508], [2.073, 2.854, 16.283], [7.516, 9.696, 24.261], [10.013, 0.83, 21.006], [8.732, 6.29, 20.635], [4.93, 7.946, 23.156], [0.655, 9.731, 18.642], [0.551, 1.152, 19.421], [6.413, 5.061, 14.481], [8.727, 0.316, 11.833], [6.043, 6.196, 22.871], [3.514, 2.697, 22.674], [1.122, 0.943, 24.687], [3.514, 6.199, 22.674], [1.292, 1.239, 17.134], [8.812, 4.447, 24.635], [6.082, 7.625, 19.353], [2.267, 6.193, 24.261], [6.371, 4.447, 24.685], [0.792, 9.695, 22.873], [3.82, 8.98, 17.551], [7.517, 6.195, 24.262], [2.267, 2.694, 24.261], [9.89, 4.659, 20.926], [7.516, 2.695, 24.262], [1.122, 4.444, 24.689], [3.562, 4.446, 24.63], [5.844, 4.591, 17.013], [1.49, 9.089, 15.708], [8.764, 2.697, 22.677], [10.493, 10.168, 16.648], [1.352, 4.247, 17.313], [3.564, 7.946, 24.632], [10.18, 7.944, 23.162], [4.931, 4.447, 23.157], [2.531, 8.224, 20.19], [7.732, 8.145, 20.289], [10.202, 7.762, 20.988], [3.442, 6.304, 20.566], [0.792, 6.194, 22.875], [9.716, 6.26, 18.746], [6.969, 2.761, 18.936], [8.851, 5.067, 16.577], [0.791, 2.694, 22.876], [5.645, 4.256, 19.04], [1.759, 7.215, 17.563], [8.811, 10.895, 18.516], [1.124, 7.944, 24.686], [2.268, 9.693, 24.26], [10.18, 4.444, 23.162], [1.688, 5.86, 19.866], [8.813, 7.946, 24.636], [8.813, 0.945, 24.634], [9.896, 2.789, 18.58], [3.906, 9.75, 20.448], [4.931, 0.948, 23.158], [8.334, 2.089, 17.656], [6.042, 9.697, 22.871], [6.989, 5.666, 19.858], [8.764, 6.198, 22.676], [1.539, 2.962, 20.023], [4.842, 1.002, 21.072], [9.53, 7.217, 12.929], [7.727, 10.501, 20.581], [10.704, 7.989, 14.032], [9.037, 5.171, 14.097], [9.655, 8.284, 17.217], [8.187, 7.199, 15.254], [1.319, 2.947, 14.458], [8.147, 0.773, 14.017], [6.96, 7.261, 17.474], [4.603, 6.206, 18.958], [5.738, 3.659, 15.465], [9.261, 1.144, 16.065], [8.65, 6.811, 16.954], [6.292, 9.861, 14.365], [9.35, 2.818, 13.591], [5.803, 7.4, 15.048], [5.338, 8.483, 12.488], [4.851, 7.832, 21.059], [4.118, 2.992, 18.768], [4.02, 3.183, 15.781], [10.782, 6.551, 15.114], [9.824, 9.552, 14.648], [7.014, 2.499, 15.95], [5.632, 9.584, 19.391], [2.865, 8.055, 16.453]]}, "run_times": ["melt and quench of 2 cells with the learned potential PET-MAD, 64 runs (170 atoms): 2,538 to 6,444 s each on 4 vCPUs (AMD EPYC, Intel Xeon).", "r²SCAN relaxation, 128 runs (170 atoms): 143 to 1,009 s each on 16 vCPUs (AMD EPYC, Intel Xeon).", "HSE06 single point, 4 runs (170 atoms): 505 to 1,265 s each on 16 vCPUs (AMD EPYC, Intel Xeon)."]}